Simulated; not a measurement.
{"formula": "K2Rh2NpSe6", "space_group": "C2/m", "property": "effective masses", "method": {"name": "r²SCAN+rVV10 without spin–orbit coupling or phonons, as the bare bands' conductivity masses, averaged over each edge's carriers at 300 K", "program": "The DFT code and BoltzTraP2 26.3.1"}, "notes": ["A carrier's mass is the harmonic mean over directions.", "The distance to the next band is the least at one k-point, among the states within 0.1 eV of the edge.", "The moments are held in their order, which a real crystal may have lost at 300 K. Another order, even of nearly the same energy, can halve or double a heavy mass.", "In reality an actinide's 5f bands are much changed by spin–orbit coupling and by correlation, which are left out, so the figures for any edge that is made of them are only a rough guide.", "The remaining notes are on the crystal's structure and ground state.", "A partly filled 5f shell has several states in r²SCAN, and a calculation can end in one that is up to 0.1 eV per atom above the lowest, with another gap and another ranking of the magnetic orders.", "The ground state's moments on neptunium are the spins alone, without the orbital moments that spin–orbit coupling brings. The real moments on neptunium, and their order, may be quite different, or they may vanish.", "r²SCAN puts the filled 5f levels of neptunium too high and the empty ones too low, so the real gap may be much wider than r²SCAN's.", "With spin–orbit coupling a gap in r²SCAN+rVV10 is usually too narrow, so it needn't be nearer the real one than the gap without.", "r²SCAN+rVV10 can choose the wrong magnetic order, or give one to a crystal that really has none."], "caution": "Some of these results are doubtful; see the notes after them.", "values": {"electron_mass_mₑ": 2.2, "electron_masses_by_direction_mₑ": {"along b": 1.5, "at 14° from c": 2.4, "at 14° from the normal to the bc plane": 3.6}, "electron_density_of_states_mass_mₑ": 3.8, "effective_density_of_conduction_states_at_300_K_per_cm3": 1.8e+20, "distance_to_the_next_conduction_band_of_its_spin_eV": 0.01, "hole_mass_mₑ": 3.3, "hole_masses_by_direction_mₑ": {"at 2° from a": 1.7, "along b": 3.3, "at 2° from the normal to the ab plane": 46}, "hole_density_of_states_mass_mₑ": 7.2, "effective_density_of_valence_states_at_300_K_per_cm3": 4.9e+20, "distance_to_the_next_valence_band_of_its_spin_eV": 0.06}, "structure": {"cell": {"a": 6.364, "b": 11.247, "c": 8.1, "beta": 103.65}, "sites": [["K", "4g", 0, 0.1554, 0], ["Rh", "4h", 0, 0.3338, 0.5], ["Np", "2c", 0, 0, 0.5], ["Se", "4i", 0.3152, 0, 0.3079], ["Se", "8j", 0.2395, 0.1841, 0.6888]], "relaxed_in": "r²SCAN+rVV10", "starting_structure": "a calculated one from the Alexandria database"}, "ground_state": {"method": "r²SCAN+rVV10", "program": "dft", "energy_above_hull_meV_per_atom": 31, "magnetic_order": "antiferromagnetic"}, "notes_on_the_results": {"notes": ["The magnetic cell is twice as large as the crystal's primitive cell. That folds the bands, so the next band can be the same one, brought from another wavevector.", "The remaining notes are on the crystal's structure and ground state.", "The ground state's band edges weren't searched for again with spin–orbit coupling, so its gap with that may be too wide."], "on_the_method": {"known_error": "We have no test on magnets or on bands as narrow as its holes', whose masses depend strongly on the functional, and whose real carriers often hop as small polarons."}}, "run_times": {"this_property": ["r²SCAN+rVV10 single point with band energies, 7 runs (22 atoms, 72 k-points, spin-polarised): from 95 s (bands at 1 k-point) to 8.5 min (bands at 320 k-points) on 16 vCPUs (Intel Xeon), summing to 36 min.", "BoltzTraP2, band interpolation and Boltzmann transport (22 atoms, 24 bands, 538 irreducible k-points): 27 s on 4 vCPUs (AMD EPYC).", "Together these used 9.5 vCPU-hours."]}}